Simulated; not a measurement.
{"formula": "Cu2GeO3", "space_group": "Cc", "property": "orbital make-up of the electronic states", "method": {"name": "r²SCAN, with Löwdin's projections of the states", "program": "our DFT code", "known_error": "In our tests on 61 crystals, our DFT code and VASP agreed within 0.05 eV on a centre and 1 point on a share nine times in ten, but another choice of orbitals often changes a share by 10 to 60% of itself, and typically moves a centre by 0.1 eV, or by 0.3 for an early metal's d and 0.7 for a metal's p."}, "notes": ["Our DFT code projects the states on free atoms' orbitals, made orthogonal by Löwdin's method, and our own script averages over energy, so counts and shares are approximate.", "A shell's centre is the mean energy of the middle 80% of its filled states, over all its element's atoms, and its marks are the means around their 10% and 90% points. Its count includes its share of the bonds, so a formally empty shell has one too.", "What a shell has below the lowest energy that is counted, as in the 2s bands of N, O and F, is left out, so its count can be short.", "Energies are from the valence-band top, and states are counted down to −12 eV, or −17 for Ge 4s. A shell may have gaps between its marks, so its centre is a mean and needn't be a level. Weight in a distant band can pull a mark far out, and the centre too.", "The shares of the highest filled and the lowest empty state are means over any states that are degenerate with them. Those within 0.3 eV can differ, since a flatter band nearby can outweigh that state.", "The rest of the states lies in shells that aren't named, such as most elements' outer s, or in no orbital, as between the atoms. Most metals' empty p shells aren't projected on, so their neighbours' counts and shares take in part of that weight.", "The remaining notes are on the crystal's structure and ground state.", "r²SCAN binds monovalent Cu in oxides too weakly against divalent Cu and the metal, by about 0.1 eV for each Cu atom in our test against measurement. So it makes Cu₂O unstable against CuO and Cu, though the real one is stable.", "r²SCAN puts Cu's and Ag's filled d levels too high, so such a compound's gap is typically 0.8 to 1.5 eV too narrow, and can close."], "caution": "The crystal's structure or ground state is in some doubt; see the notes after the results.", "structure": {"cell": {"a": 5.486, "b": 10.647, "c": 5.364, "beta": 107.81}, "sites": [["Cu", "4a", 0, 0.1282, 0], ["Cu", "4a", 0.1721, 0.197, 0.6086], ["Ge", "4a", 0.556, 0.0827, 0.4561], ["O", "4a", 0.1832, 0.4618, 0.2957], ["O", "4a", 0.2072, 0.2769, 0.9268], ["O", "4a", 0.2228, 0.0807, 0.3657]], "relaxed_in": "r²SCAN", "starting_structure": "a calculated one from the Open Quantum Materials Database"}, "values": {"filled_shells": {"Cu 3d": {"electrons_per_atom": 9.7, "centre_eV": -1.35, "lower_mark_eV": -3.2, "upper_mark_eV": -0.4}, "Ge 4s": {"electrons_per_atom": 0.6, "centre_eV": -10.09, "lower_mark_eV": -11.3, "upper_mark_eV": -5.8}, "Ge 4p": {"electrons_per_atom": 1.0, "centre_eV": -7.04, "lower_mark_eV": -8.6, "upper_mark_eV": -3.1}, "O 2p": {"electrons_per_atom": 5.1, "centre_eV": -5.76, "lower_mark_eV": -8.5, "upper_mark_eV": -3.1}}, "shares_within_0.3_eV_of_the_valence_band_top_percent": {"Cu 3d": 81, "O 2p": 15, "Ge 4p": 1, "the rest": 3}, "shares_within_0.3_eV_of_the_conduction_band_bottom_percent": {"Cu 3d": 36, "O 2p": 14, "Ge 4s": 13, "Ge 4p": 2, "the rest": 36}, "shares_of_the_highest_filled_state_percent": {"Cu 3d": 79, "O 2p": 18, "the rest": 3}, "shares_of_the_lowest_empty_state_percent": {"Cu 3d": 42, "O 2p": 12, "Ge 4s": 12, "Ge 4p": 2, "the rest": 32}}, "ground_state": {"method": "r²SCAN", "program": "our DFT code", "energy_above_hull_meV_per_atom": 182, "magnetic_order": "none"}, "notes_on_the_results": {"notes": ["The remaining notes are on the crystal's structure and ground state.", "The crystal's relaxation moved far from the starting structure.", "Another structure of this formula, one built by analogy in space group P2_12_12_1, lies 12 meV per atom below the crystal."]}, "run_times": {"this_property": ["Our DFT code, r²SCAN single point with density of states (12 atoms, 6×6×6 k-mesh, 1,584-point k-mesh for the density of states): 49 s on 16 vCPUs (AMD EPYC)."]}}